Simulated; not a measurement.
{"series": "Responses to fields and strains: GaN with n Mg on cation sites and n Si on cation sites, in a cell of 48 formula units, as a film at 0% strain", "what_changes": "the number n", "about": "These values are gathered from the members' own records, and the series may have further members that aren't given here. A pair of members is compared in the methods that have both. The methods disagree on it if two put it in opposite orders, each by more than any stated margin, and it's otherwise too close to tell if one is within that margin. Signs are counted likewise. A percentage is null where the mean size is within the margin. Agreement between methods doesn't show that they're right.", "quantities": [{"quantity": "the wurtzite phase's static permittivity along c", "methods_and_checks": ["DFT, for one domain at 0 K, from structures that the learned potential PET-MAD proposed. Each functional has its own relaxations. Against measurements, the static permittivity of stress-free cells in r²SCAN+rVV10 had errors of +0 to +1% (2 values) in GaN."], "members": [{"member": "n = 0 (Ga48N48)", "r²SCAN+rVV10": 10.54, "r²SCAN": 10.63, "PBEsol": 11.19, "LDA": 10.7}, {"member": "n = 4 (Ga40Mg4Si4N48)", "r²SCAN+rVV10": 10.59, "r²SCAN": 10.69, "PBEsol": 11.27, "LDA": 10.81}, {"member": "n = 8 (Ga32Mg8Si8N48)", "r²SCAN+rVV10": 10.46, "r²SCAN": 10.56, "PBEsol": 11.14, "LDA": 10.71}], "agreement": {"margin": 0.05, "all methods": {"on_each_member's_sign": {"agree": 3, "disagree": 0}, "on_each_pair's_order": {"agree": 1, "disagree": 0, "too_close_to_tell": 2}}, "r²SCAN against r²SCAN+rVV10": {"on_each_member's_sign": {"agree": 3, "disagree": 0}, "on_each_pair's_order": {"agree": 2, "disagree": 0, "too_close_to_tell": 1}, "mean_difference": 0.0967, "mean_absolute_difference_as_percent_of_the_mean_size": 0.9, "mean_absolute_difference_in_changes_between_members_as_percent_of_their_mean_size": 7.7}, "PBEsol against r²SCAN+rVV10": {"on_each_member's_sign": {"agree": 3, "disagree": 0}, "on_each_pair's_order": {"agree": 1, "disagree": 0, "too_close_to_tell": 2}, "mean_difference": 0.67, "mean_absolute_difference_as_percent_of_the_mean_size": 6.4, "mean_absolute_difference_in_changes_between_members_as_percent_of_their_mean_size": 23.1}, "LDA against r²SCAN+rVV10": {"on_each_member's_sign": {"agree": 3, "disagree": 0}, "on_each_pair's_order": {"agree": 1, "disagree": 0, "too_close_to_tell": 2}, "mean_difference": 0.21, "mean_absolute_difference_as_percent_of_the_mean_size": 2.0, "mean_absolute_difference_in_changes_between_members_as_percent_of_their_mean_size": 69.2}}}, {"quantity": "the wurtzite phase's e33, in C/m²", "methods_and_checks": ["DFT, for one domain at 0 K, from structures that the learned potential PET-MAD proposed. Each functional has its own relaxations. This quantity wasn't checked against measurements in GaN."], "members": [{"member": "n = 0 (Ga48N48)", "r²SCAN+rVV10": 0.79, "r²SCAN": 0.73, "PBEsol": 0.75, "LDA": 0.81}, {"member": "n = 4 (Ga40Mg4Si4N48)", "r²SCAN+rVV10": 0.81, "r²SCAN": 0.74, "PBEsol": 0.78, "LDA": 0.85}, {"member": "n = 8 (Ga32Mg8Si8N48)", "r²SCAN+rVV10": 0.92, "r²SCAN": 0.85, "PBEsol": 0.9, "LDA": 0.97}], "agreement": {"margin": 0.015, "all methods": {"on_each_member's_sign": {"agree": 3, "disagree": 0}, "on_each_pair's_order": {"agree": 2, "disagree": 0, "too_close_to_tell": 1}}, "r²SCAN against r²SCAN+rVV10": {"on_each_member's_sign": {"agree": 3, "disagree": 0}, "on_each_pair's_order": {"agree": 2, "disagree": 0, "too_close_to_tell": 1}, "mean_difference": -0.0667, "mean_absolute_difference_as_percent_of_the_mean_size": 7.9, "mean_absolute_difference_in_changes_between_members_as_percent_of_their_mean_size": 7.7}, "PBEsol against r²SCAN+rVV10": {"on_each_member's_sign": {"agree": 3, "disagree": 0}, "on_each_pair's_order": {"agree": 3, "disagree": 0}, "mean_difference": -0.03, "mean_absolute_difference_as_percent_of_the_mean_size": 3.6, "mean_absolute_difference_in_changes_between_members_as_percent_of_their_mean_size": 15.4}, "LDA against r²SCAN+rVV10": {"on_each_member's_sign": {"agree": 3, "disagree": 0}, "on_each_pair's_order": {"agree": 3, "disagree": 0}, "mean_difference": 0.0367, "mean_absolute_difference_as_percent_of_the_mean_size": 4.4, "mean_absolute_difference_in_changes_between_members_as_percent_of_their_mean_size": 23.1}}}, {"quantity": "the wurtzite phase's d33 with its plane clamped, in pm/V", "methods_and_checks": ["DFT, for one domain at 0 K, from structures that the learned potential PET-MAD proposed. Each functional has its own relaxations. This quantity wasn't checked against measurements in GaN."], "members": [{"member": "n = 0 (Ga48N48)", "r²SCAN+rVV10": 1.96, "r²SCAN": 1.82, "PBEsol": 1.96, "LDA": 1.98}, {"member": "n = 4 (Ga40Mg4Si4N48)", "r²SCAN+rVV10": 2.13, "r²SCAN": 1.97, "PBEsol": 2.18, "LDA": 2.22}, {"member": "n = 8 (Ga32Mg8Si8N48)", "r²SCAN+rVV10": 2.55, "r²SCAN": 2.39, "PBEsol": 2.67, "LDA": 2.69}], "agreement": {"margin": 0.05, "all methods": {"on_each_member's_sign": {"agree": 3, "disagree": 0}, "on_each_pair's_order": {"agree": 3, "disagree": 0}}, "r²SCAN against r²SCAN+rVV10": {"on_each_member's_sign": {"agree": 3, "disagree": 0}, "on_each_pair's_order": {"agree": 3, "disagree": 0}, "mean_difference": -0.153, "mean_absolute_difference_as_percent_of_the_mean_size": 6.9, "mean_absolute_difference_in_changes_between_members_as_percent_of_their_mean_size": 3.4}, "PBEsol against r²SCAN+rVV10": {"on_each_member's_sign": {"agree": 3, "disagree": 0}, "on_each_pair's_order": {"agree": 3, "disagree": 0}, "mean_difference": 0.0567, "mean_absolute_difference_as_percent_of_the_mean_size": 2.6, "mean_absolute_difference_in_changes_between_members_as_percent_of_their_mean_size": 20.3}, "LDA against r²SCAN+rVV10": {"on_each_member's_sign": {"agree": 3, "disagree": 0}, "on_each_pair's_order": {"agree": 3, "disagree": 0}, "mean_difference": 0.0833, "mean_absolute_difference_as_percent_of_the_mean_size": 3.8, "mean_absolute_difference_in_changes_between_members_as_percent_of_their_mean_size": 20.3}}}, {"quantity": "the wurtzite phase's thickness coupling kt², in %", "methods_and_checks": ["DFT, for one domain at 0 K, from structures that the learned potential PET-MAD proposed. Each functional has its own relaxations. This quantity wasn't checked against measurements in GaN."], "members": [{"member": "n = 0 (Ga48N48)", "r²SCAN+rVV10": 1.6, "r²SCAN": 1.4, "PBEsol": 1.5, "LDA": 1.7}, {"member": "n = 4 (Ga40Mg4Si4N48)", "r²SCAN+rVV10": 1.8, "r²SCAN": 1.5, "PBEsol": 1.7, "LDA": 1.9}, {"member": "n = 8 (Ga32Mg8Si8N48)", "r²SCAN+rVV10": 2.5, "r²SCAN": 2.1, "PBEsol": 2.4, "LDA": 2.7}], "agreement": {"margin": 0.15, "all methods": {"on_each_member's_sign": {"agree": 3, "disagree": 0}, "on_each_pair's_order": {"agree": 2, "disagree": 0, "too_close_to_tell": 1}}, "r²SCAN against r²SCAN+rVV10": {"on_each_member's_sign": {"agree": 3, "disagree": 0}, "on_each_pair's_order": {"agree": 2, "disagree": 0, "too_close_to_tell": 1}, "mean_difference": -0.3, "mean_absolute_difference_as_percent_of_the_mean_size": 15.3, "mean_absolute_difference_in_changes_between_members_as_percent_of_their_mean_size": 22.2}, "PBEsol against r²SCAN+rVV10": {"on_each_member's_sign": {"agree": 3, "disagree": 0}, "on_each_pair's_order": {"agree": 3, "disagree": 0}, "mean_difference": -0.1, "mean_absolute_difference_as_percent_of_the_mean_size": 5.1, "mean_absolute_difference_in_changes_between_members_as_percent_of_their_mean_size": 0.0}, "LDA against r²SCAN+rVV10": {"on_each_member's_sign": {"agree": 3, "disagree": 0}, "on_each_pair's_order": {"agree": 3, "disagree": 0}, "mean_difference": 0.133, "mean_absolute_difference_as_percent_of_the_mean_size": 6.8, "mean_absolute_difference_in_changes_between_members_as_percent_of_their_mean_size": 11.1}}}, {"quantity": "the wurtzite phase's C33, in GPa", "methods_and_checks": ["DFT, for one domain at 0 K, from structures that the learned potential PET-MAD proposed. Each functional has its own relaxations. Against measurements, the stiffness of stress-free cells in r²SCAN+rVV10 had errors of −2 to +5% (5 values) in GaN."], "members": [{"member": "n = 0 (Ga48N48)", "r²SCAN+rVV10": 404.0, "r²SCAN": 399.0, "PBEsol": 382.0, "LDA": 409.0}, {"member": "n = 4 (Ga40Mg4Si4N48)", "r²SCAN+rVV10": 381.0, "r²SCAN": 376.0, "PBEsol": 359.0, "LDA": 384.0}, {"member": "n = 8 (Ga32Mg8Si8N48)", "r²SCAN+rVV10": 360.0, "r²SCAN": 356.0, "PBEsol": 339.0, "LDA": 362.0}], "agreement": {"margin": 1.5, "all methods": {"on_each_member's_sign": {"agree": 3, "disagree": 0}, "on_each_pair's_order": {"agree": 3, "disagree": 0}}, "r²SCAN against r²SCAN+rVV10": {"on_each_member's_sign": {"agree": 3, "disagree": 0}, "on_each_pair's_order": {"agree": 3, "disagree": 0}, "mean_difference": -4.67, "mean_absolute_difference_as_percent_of_the_mean_size": 1.2, "mean_absolute_difference_in_changes_between_members_as_percent_of_their_mean_size": 2.3}, "PBEsol against r²SCAN+rVV10": {"on_each_member's_sign": {"agree": 3, "disagree": 0}, "on_each_pair's_order": {"agree": 3, "disagree": 0}, "mean_difference": -21.7, "mean_absolute_difference_as_percent_of_the_mean_size": 5.7, "mean_absolute_difference_in_changes_between_members_as_percent_of_their_mean_size": 2.3}, "LDA against r²SCAN+rVV10": {"on_each_member's_sign": {"agree": 3, "disagree": 0}, "on_each_pair's_order": {"agree": 3, "disagree": 0}, "mean_difference": 3.33, "mean_absolute_difference_as_percent_of_the_mean_size": 0.9, "mean_absolute_difference_in_changes_between_members_as_percent_of_their_mean_size": 6.8}}}]}